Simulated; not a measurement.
{"formula": "CaY2Au4Zn", "space_group": "R-3m", "property": "orbital make-up of the electronic states", "method": {"name": "r²SCAN, with Löwdin's projections of the states", "program": "our DFT code", "known_error": "In our tests on 61 crystals, our DFT code and VASP agreed within 0.05 eV on a centre and 1 point on a share nine times in ten, but another choice of orbitals often changes a share by 10 to 60% of itself, and typically moves a centre by 0.1 eV, or by 0.3 for an early metal's d and 0.7 for a metal's p."}, "notes": ["Our DFT code projects the states on free atoms' orbitals, made orthogonal by Löwdin's method, and our own script averages over energy, so counts and shares are approximate.", "A shell's centre is the mean energy of the middle 80% of its filled states, over all its element's atoms, and its marks are the means around their 10% and 90% points. Its count includes its share of the bonds, so a formally empty shell has one too.", "In our tests against measurement (in arXiv:1505.05245 and arXiv:2007.11150), r²SCAN put the d states of Zn and Cd 1.6 to 3.2 eV too high.", "Energies are from the Fermi level, and states are counted down to −12 eV, or −17 for Y 4d and Zn 3d. A shell may have gaps between its marks, so its centre is a mean and needn't be a level. Weight in a distant band can pull a mark far out, and the centre too.", "Densities of states are of both spins, and are converged to about 5%, except beside narrow peaks and in dips. Those at the Fermi level are averaged over about 0.1 eV, so beside a steep edge they take in its tail.", "The empty d shell of Ca is projected on for the shares, and not for the counts.", "The d shells of Ca and Y are wide enough to take in part of the neighbours' states, so their weight in the filled states and at the Fermi level can be too high.", "These states are calculated without spin–orbit coupling, which would split Au 5d."], "caution": "Some of these results are doubtful; see the notes after them.", "values": {"filled_shells": {"Y 4d": {"electrons_per_atom": 2.4, "centre_eV": -2.71, "lower_mark_eV": -5.8, "upper_mark_eV": -0.2}, "Au 5d": {"electrons_per_atom": 9.7, "centre_eV": -4.9, "lower_mark_eV": -5.7, "upper_mark_eV": -4.0}, "Zn 3d": {"electrons_per_atom": 10.0, "centre_eV": -7.3, "lower_mark_eV": -7.4, "upper_mark_eV": -6.9}}, "states_at_the_fermi_level_per_eV_per_atom": 0.48, "mean_states_per_eV_per_atom_in_ranges_from_the_fermi_level": {"−1.5 to 0 eV": 0.39, "−0.3 to 0 eV": 0.54, "0 to 0.3 eV": 0.46, "0 to 1.5 eV": 0.45}, "shares_at_the_fermi_level_percent": {"Y 4d": 43, "Ca 3d": 9, "Au 5d": 6, "the rest": 42}, "states_at_the_fermi_level_per_eV_per_atom_of_its_element": {"Ca 3d": 0.35, "Y 4d": 0.82, "Au 5d": 0.062, "Zn 3d": 0.005}}, "structure": {"cell": {"a": 4.946, "c": 24.123}, "sites": [["Ca", "3a", 0, 0, 0], ["Y", "6c", 0, 0, 0.2431], ["Au", "6c", 0, 0, 0.1226], ["Au", "6c", 0, 0, 0.3814], ["Zn", "3b", 0, 0, 0.5]], "relaxed_in": "r²SCAN", "starting_structure": "a calculated one from the Alexandria database"}, "ground_state": {"method": "r²SCAN", "program": "our DFT code", "energy_above_hull_meV_per_atom": 88, "magnetic_order": "none"}, "notes_on_the_results": {"notes": ["Within 1.5 eV of the Fermi level the density of states, per eV and atom and averaged over about 0.1 eV, is highest (0.57) at −0.55 eV. Within 1.5 eV of the Fermi level it is lowest (0.18) at the lower end of that range.", "The rest of the states lies in shells that aren't named, such as most elements' outer s, or in no orbital, as between the atoms. At the Fermi level it is so large that the named shells are a poor description. Most metals' empty p shells aren't projected on, so their neighbours' counts and shares take in part of that weight."]}, "run_times": {"this_property": ["Our DFT code, r²SCAN single point with density of states, 2 runs (8 atoms, 9×9×9 k-mesh, 16×16×16 k-mesh for the density of states): 28 s each on 16 vCPUs (AMD EPYC).", "Of these, the runs added for the analysis of the shells (methods run: r²SCAN) used 7.5 vCPU-minutes.", "Of these, the runs added for the analysis of the Fermi level (methods run: r²SCAN) used 7.5 vCPU-minutes.", "A calculation may also rest on runs that weren't added for it."]}}